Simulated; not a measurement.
{"film": "amorphous InGaZnO₄ of low density (5.53 g/cm³)", "defect": "one N in place of an O", "series": "N atoms in place of O in amorphous InGaZnO₄ of low density (5.53 g/cm³), from site to site", "method": "Plane-wave PAW DFT in our DFT code, at the one k-point (¼, ¼, ¼) and at the film's own fixed lattice. r²SCAN found the structures, with the middle of a smooth cutoff at 330 eV in the searches and then at 540 eV. HSE06, DD-PBE0 and HISS are single points at those structures, at 510 eV. DD-PBE0 has 1/ε∞ = 0.292 of exact exchange, by the film's calculated ε∞, and HISS is a double range-separated hybrid. An even number of electrons was relaxed without spin, and then tested for a lower magnetic state in r²SCAN, but not in the hybrids. \"HSE06, relaxed\" is no single point, but has each structure converged again in HSE06. At each charge DFT relaxed starting structures about the site. Where a first round of those gave a form of the wanted sort, with an even number of electrons, a learned potential proposed more. The lowest form of that sort was taken, which needn't be the lowest in the cell. Where hops were searched, it then settled, step by step, into any lower minimum that it reaches with its charge kept, either over less than 0.2 eV or, if that minimum is no hop away, by a way no higher than its lowest hop. The film wasn't annealed about it. At −1 it's the ion N³⁻ at the chosen O's site, or within 2.5 Å of it. At 0 that N has one hole, and at +1 it's bonded to a neighbouring O, wherever the two then lie. A lone N with two holes, or one that is bonded to several O, wasn't searched. A single hole counts as trapped if two atoms have at least 0.45 of its spin in r²SCAN, by Hirshfeld's moments. r²SCAN tends to spread a hole, and to distort the film too little about it. It may find none where a hybrid would, and the hybrids' single points may bind one too weakly. That, or a missed form, would make the correlation energy U too low. A formation energy has the Fermi level at the same method's conduction edge, counts N from ½N₂ and O from ½O₂ at rest, and has Kumagai and Oba's correction for a charge's images. A level (q/q′) is the Fermi level at which those charges' lowest forms tie. Unless they say otherwise, levels are counted from the same method's conduction edge in the perfect cell, with its atoms at rest, so a positive one is in the band. The valence edge is that cell's highest filled level, and a level under it means that the holes would rather be in the band. Two charges' forms may lie at different places, and what is calculated from both then includes the energy of that move. The edges are from a 2×2×2 mesh through Γ. Electrons that spread over more than a quarter of the atoms are the band's, and give no value. Atoms' charges and spins, lengths and harmonic wavenumbers are r²SCAN's, the last with all but the defect's own atoms held. A free energy adds the ideal gases, those atoms' modes and an O₂'s spin states, less the chosen O's three modes for each O of the film that those atoms include or replace, and no other change in the film's vibrations or edges. To see whether the glass itself had relaxed, each of r²SCAN's forms was undone and relaxed, which can miss a gain. A form one hop away wasn't, and may include one. It's the end of a hop that was recorded, and others may end lower. In, Ga and Zn count as bonded to O, F or N within 2.65, 2.35 and 2.5 Å, and to Cl within 0.35 more. Two anions are bonded within 2.1 Å, or 2.3 with Cl. A metal's count of O leaves out an added O₂. Its bond to O is broken or made if it passes that length by 0.15 Å on both sides. Coordinates are in Å from the middle of the defect's anions, or from the O that has most of a lone hole, as are a form's distances to the chosen site and to other forms. The film's change leaves out any atom that is added or taken out, with its bonds.", "film's_making": "The film is modelled by 8 cubic, periodic and stoichiometric cells of 168 atoms, with no surface and no hydrogen of their own. A learned potential cooled each from a melt, at 10 K/ps from 1,900 to 700 K, in a swollen box that it then released, which left it less dense, with wider voids. r²SCAN relaxed the cells to zero pressure, though a cube keeps a shear stress of about 1 GPa, and aged them: it put a vacancy (neutral, and +2) or a proton at each O, or a hydride beside each metal atom, relaxed, undid that and relaxed again, and kept any form that was over 0.04 eV lower with no O–O or metal–metal bond. A wider search can still find lower ones. A sputtered or ALD film isn't made so, and its structure may differ.", "known_errors": "At 30 sites of ten such defects in three compositions, r²SCAN's search was repeated with up to twice the starts and other random shakes. Of their 55 forms, 51 kept their energy within 0.05 eV. The other four differed by 0.3 to 0.5 eV (20 to 35% of r²SCAN's mean gap), two each way, so a search can miss a lower form. In cells four times as large, relaxed again in r²SCAN at the lower cutoff and with no new search, 55 formation energies moved by 0.13 eV, and 39 levels by 0.12 (root mean squares; both about 9% of that gap). Those of charged added O, of two holes and of two trapped electrons moved by up to 0.5. At the same structures, 16 r²SCAN levels differed in VASP by 0.04 eV, and 47 formation energies by 0.08 (root mean squares; 3 and 6% of that gap). From each method's conduction edge, 27 two-electron levels of added O, and of N, F or Cl in an O's place, lay on average 0.60 eV higher in r²SCAN than in the RPA with G₀W₀'s edge, and 0.42 higher in HSE06 (20 and 14% of G₀W₀'s gap). DD-PBE0's and HISS's differed from the RPA's by 2 and 4% of it (root mean squares).", "lab_check": "No energy or level of this defect in an amorphous film was compared with a measurement, so those and their trends with composition are unchecked. In crystals, the enthalpies of making Zn₃N₂, GaN and InN from their metals' oxides and N₂, with O₂ given off, were compared with measured ones, at 298 K and with r²SCAN's harmonic modes. HSE06's were 8% too low (0.39 eV for each N; a root mean square), which misses our bar of 0.2 eV, DD-PBE0's 8%, r²SCAN's 6% and HISS's 3%. HSE06's changes between metals were off by 22% of the measured changes, within our bar of 50%. In crystalline ZnO, the (0/−1) level's depth under the conduction edge was compared with a measured optical threshold. HSE06's was 45% too shallow (0.95 eV), which misses our bar of 0.3 eV, r²SCAN's 72%, DD-PBE0's 30% and HISS's 27%, though a threshold can overstate a level's depth. There HSE06 puts most of the neutral form's hole on N, as is observed. The level's change between oxides is unchecked. HSE06's gap of amorphous InGaZnO₄ is 21% under measured ones, and DD-PBE0's and HISS's are 8 to 9% over.", "cell": {"atoms": "In24 Ga24 Zn24 O96", "side_Å": 13.09, "film's_density_g/cm³": 5.53}, "site": "cell 5, site 166 (GaZn3), an O that was chosen at random, apart from its cell's others, though its defect then led to a lower form of the cell", "that_O_in_the_perfect_film": {"Bader_charge_e": -1.29, "electron's_potential_energy_over_the_mean_at_O_eV": -0.42}, "cell's_gap_eV": {"r²SCAN": 1.22, "HSE06": 2.36, "DD-PBE0": 3.46, "HISS": 3.22, "HSE06, relaxed": 2.42}, "calculated_static_permittivity_in_the_correction": 11.0, "charges": [{"charge": "+1", "starting_structures": "33", "it_is": "N bonded to an O", "bonds": ["O–N at 1.517 Å"], "its_anions": [{"atom": "O"}, {"atom": "N", "its_metals_(and_how_many_O_each_has)": "Ga at 1.91 Å (3 O), Zn at 1.93 Å (3 O), Zn at 2.01 Å (3 O)", "Bader_charge_e": -0.89}], "from_the_chosen_site_Å": 0.85, "film's_change": {"furthest_move": "O by 2.00 Å", "move_over_0.5_Å": "3 O, 1 In and 2 Zn", "bonds_broken": "3 In–O and 1 Zn–O", "bonds_made": "3 In–O and 1 Zn–O"}, "atoms_within_3.5_Å_xyz": "O -0.59 -0.40 -0.26; N 0.59 0.40 0.26; Ga 0.94 -0.83 1.68; Zn 0.32 -2.02 -1.12; Zn -1.95 -0.32 1.28; Zn -0.07 2.15 1.02; Zn 2.23 0.60 -0.73; O -2.07 1.60 0.83; O -0.51 -0.43 2.75; O 0.99 -2.60 0.73; O 2.20 -1.50 -1.48; O -0.89 -1.59 -2.68; Ga -2.86 1.62 -0.86; O -1.74 1.92 -2.24; Zn -1.24 0.33 -3.25", "its_own_atoms'_wavenumbers_cm⁻¹": [783, 636, 596, 450, 314, 281], "highest_filled_Kohn–Sham_level,_where_it's_over_the_valence_edge_and_lies_at_the_defect,_from_the_conduction_edge_eV": {"HSE06": -2.11, "DD-PBE0": -3.19, "HISS": -2.96, "HSE06, relaxed": -2.08}, "of_which_the_images'_correction_in_r²SCAN_eV": 0.1, "to_add_for_a_free_energy_eV": {"against": "1 bar of N₂ and 0.2 bar of O₂"}}, {"charge": "0", "starting_structures": "8, of which 1 shared their charge with a band, or had no bond to hold it", "its_anions": [{"atom": "N", "its_metals_(and_how_many_O_each_has)": "Zn at 1.89 Å (3 O), Ga at 1.92 Å (3 O), Zn at 1.97 Å (3 O)", "Bader_charge_e": -1.17, "spin": 0.69}], "atoms_with_at_least_0.1_of_the_hole's_spin": [{"atom": "N", "its_metals_(and_how_many_O_each_has)": "Zn at 1.89 Å (3 O), Ga at 1.92 Å (3 O), Zn at 1.97 Å (3 O)", "Bader_charge_e": -1.17, "spin": 0.69, "is_the_defect's_own_atom": true}], "from_the_chosen_site_Å": 0.23, "film's_change": {"furthest_move": "In by 1.63 Å", "move_over_0.5_Å": "1 In, 3 O and 1 Zn", "bonds_broken": "2 In–O and 1 Zn–O", "bonds_made": "3 In–O and 1 Zn–O"}}, {"charge": "−1", "starting_structures": "22", "it_is": "a nitride ion", "its_anions": [{"atom": "N", "its_metals_(and_how_many_O_each_has)": "Zn at 1.89 Å (2 O), Ga at 1.89 Å (3 O), Zn at 1.96 Å (3 O), Zn at 1.97 Å (3 O)", "Bader_charge_e": -1.54}], "from_the_chosen_site_Å": 0.1, "film's_change": {"furthest_move": "O by 0.52 Å", "move_over_0.5_Å": "1 O", "bonds_broken": "2 Zn–O"}, "atoms_within_3.5_Å_xyz": "N 0.00 0.00 0.00; Zn 1.64 0.56 -0.75; Ga 0.29 -0.95 1.61; Zn -0.54 -1.57 -1.05; Zn -0.78 1.66 0.70; O -1.28 -0.73 2.61; O -2.77 1.01 0.65; Zn -2.67 -0.90 1.09; O 1.24 -2.23 -1.67; O 0.40 -2.81 1.17; O 2.85 0.90 0.72; O -0.04 1.84 2.55; O -2.05 -2.53 -0.02; O 1.72 -0.95 2.80; O 2.33 0.46 -2.57", "its_own_atoms'_wavenumbers_cm⁻¹": [646, 606, 518], "highest_filled_Kohn–Sham_level,_where_it's_over_the_valence_edge_and_lies_at_the_defect,_from_the_conduction_edge_eV": {"HSE06": -1.91, "DD-PBE0": -2.98, "HISS": -2.71, "HSE06, relaxed": -1.96}, "of_which_the_images'_correction_in_r²SCAN_eV": 0.14, "to_add_for_a_free_energy_eV": {"against": "1 bar of N₂ and 0.2 bar of O₂", "100 °C": -0.05}}], "between_the_charges'_forms_in_r²SCAN_Å": {"+1 and 0": 1.0, "+1 and −1": 0.8, "0 and −1": 0.2}, "notes": ["Adding this defect and undoing it lowered the cell by 0.45 eV in r²SCAN, so the search began again from the lower cell, in which the chosen O may have moved, and all values are counted from that.", "At charge +1, the film doesn't go back once the defect is undone, but in r²SCAN stays 0.16 eV over where it began."], "note_on_the_runs": "A run of rough relaxations has up to four, with the time of all and the steps of the longest.", "run_times": ["rough r²SCAN relaxations of a search, in our DFT code, 72 runs (168 atoms): 72 to 3,115 s each on 4 vCPUs (AMD EPYC, Intel Xeon).", "relaxations with a learned potential, and not DFT, 4 runs (168 atoms): 5 to 6 s each on one shared H100.", "r²SCAN relaxation and single point, in our DFT code, 7 runs (168 atoms): 167 to 370 s each on 8 vCPUs (AMD EPYC, Intel Xeon).", "single points in HSE06, DD-PBE0, HISS, with the search for lower states, in our DFT code, 4 runs (168 atoms): 41 to 107 s each on one H100.", "HSE06 relaxation and single point, in our DFT code, 4 runs (168 atoms): 23 to 55 s each on one H100.", "r²SCAN force constants by finite differences, in our DFT code, 3 runs (168 atoms): 237 to 675 s each on 8 vCPUs (AMD EPYC, Intel Xeon).", "the molecule N₂ in each method, with its modes, in our DFT code (2 atoms): 175 s on 8 vCPUs (AMD EPYC).", "the molecule O₂ in each method, in our DFT code (2 atoms): 229 s on 8 vCPUs (AMD EPYC).", "rough r²SCAN relaxations of a search, in our DFT code (168 atoms): 53 s on 8 vCPUs (AMD EPYC).", "single points in r²SCAN, HSE06, DD-PBE0, HISS, with the search for lower states, in our DFT code (168 atoms): 211 s on one H100.", "single points in HSE06, with the search for lower states, in our DFT code (168 atoms): 37 s on one H100."]}